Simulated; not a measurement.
{"material": "Mg(0001) on Ti-ended Ti₂AlN(0001) (211 MAX structure)", "family": "metal films on conducting carbides and nitrides", "design": {"metal": "Mg(0001)", "substrate": "Ti2AlN(0001):Ti"}, "interface": "Mg(0001) on Ti-ended Ti₂AlN(0001) (211 MAX structure)", "metal_structure": "hcp", "model": "A clean film on a clean face, at 0 K. It is strained to a common cell with at least six of its atoms to a layer, and never to a smaller one or a multiple of that, even where the two lattices match, so it usually meets the face at many different sites. The work of adhesion is the work to part them, or twice the metal's surface energy if that is less. The contact angle follows from it by the Young–Dupré equation.", "method": "r²SCAN+rVV10 with PAW at 450 eV, in the DFT code. The learned potential PET-MAD searched for the face's reconstruction and the film's placing, and DFT relaxed the lowest that it found, with the ceramic's lower half held and the film's outer layers rigid. There is no dipole correction. Each material's crystal and surface energy, and an insulator's band edges, were calculated once beforehand, and aren't among this design's timed runs.", "check_against_measurements": {"summary": "The work of adhesion was compared with published wetting, mostly read at second hand (Samsonov 1980, Xiao 1996, Nicholas 1998, Frage 2002, and others). Nearly all is of liquid drops, whose works were divided by 0.78, the median ratio of the liquids' measured tensions to the calculated surface energies. Only six pairs on these crystals were scored, too few for a verdict. Changes between Ag, Cu, Co and Ni on TiN were 0.89 J/m² off, against 1.68 for predicting none. The one change of substrate was 2.7 J/m² off, against a single doubtful angle for Co on ZrN, so the least change is supported only for a change of metal. On TiN and TiC, Ag, Cu, Co and Sn came out 0.5 to 1.2 J/m² too high. Pairs that reacted in the laboratory or were disputed were left out, though some are allowed here, such as Co on TiC. The angle was not scored, and the height is unchecked. Those six are all on the rock salt structure. Two that were found later, Cu on Mo₂C and Ag on Ti₂SnC, were missed by 0.1 and 0.2 J/m². The second was calculated to wet fully, so its value is just twice silver's surface energy. The other structures are unchecked, as are films of Sb, Bi and compounds.", "properties": {"work of adhesion": {"bar": "missed, with an error in a change of 1.30 J/m² where at most 0.45 was allowed, on 4 independent changes where 8 were needed", "least_change_taken_as_resolved": "1.5 J/m²"}}}, "warnings": ["This face's ending names its highest atoms, or an ionic crystal's highest cation, which needn't make up its whole outer plane."], "caution": "Some of these results are doubtful; see the notes after them.", "work_of_adhesion_J_per_m2": 1.33, "work_to_part_J_per_m2": 2.67, "work_to_part_before_sides_relax_J_per_m2": 2.76, "work_to_part_by_PET_MAD_J_per_m2": 2.83, "contact_angle_degrees": 0, "metal_surface_energy_J_per_m2": 0.66, "ceramic_surface_energy_mean_of_both_faces_J_per_m2": 2.55, "first_layer_above_highest_ceramic_atom_angstrom": 2.56, "first_layer_to_nearest_ceramic_atom": {"Mg–Al": {"least_angstrom": 7.22, "mean_angstrom": 7.24}, "Mg–Ti": {"least_angstrom": 2.78, "mean_angstrom": 2.87}, "Mg–N": {"least_angstrom": 3.72, "mean_angstrom": 3.85}}, "in_the_top_angstrom_of_a_cell_of_the_bare_face": "1 Ti", "area_angstrom2": 99.4, "film_principal_strains": [-0.0288, -0.0288], "angle_as_laid_between_film_shortest_in_plane_bond_and_face_shortest_repeat_degrees": 16.1, "k_mesh": [3, 3, 1], "crystals": ["Ti₂AlN is indexed in P63/mmc, with a = 2.971 Å, c = 13.601 Å, as DFT relaxed it. It started from the Materials Project's entry mp-4978, which PET-MAD relaxed first."], "structure_relaxed_by_PET_MAD": {"cell_angstrom": [[-7.427, -7.719, 0.0], [2.971, -10.292, 0.0], [0.0, 0.0, 32.747]], "elements": ["Al", "Al", "Al", "Al", "Al", "Al", "Al", "Al", "Al", "Al", "Al", "Al", "Al", "Ti", "Ti", "Ti", "Ti", "Ti", "Ti", "Ti", "Ti", "Ti", "Ti", "Ti", "Ti", "Ti", "N", "N", "N", "N", "N", "N", "N", "N", "N", "N", "N", "N", "N", "Ti", "Ti", "Ti", "Ti", "Ti", "Ti", "Ti", "Ti", "Ti", "Ti", "Ti", "Ti", "Ti", "Al", "Al", "Al", "Al", "Al", "Al", "Al", "Al", "Al", "Al", "Al", "Al", "Al", "Ti", "Ti", "Ti", "Ti", "Ti", "Ti", "Ti", "Ti", "Ti", "Ti", "Ti", "Ti", "Ti", "N", "N", "N", "N", "N", "N", "N", "N", "N", "N", "N", "N", "N", "Ti", "Ti", "Ti", "Ti", "Ti", "Ti", "Ti", "Ti", "Ti", "Ti", "Ti", "Ti", "Ti", "Mg", "Mg", "Mg", "Mg", "Mg", "Mg", "Mg", "Mg", "Mg", "Mg", "Mg", "Mg", "Mg", "Mg", "Mg", "Mg", "Mg", "Mg", "Mg", "Mg", "Mg", "Mg", "Mg", "Mg", "Mg", "Mg", "Mg", "Mg", "Mg", "Mg", "Mg", "Mg", "Mg", "Mg", "Mg", "Mg", "Mg", "Mg", "Mg", "Mg", "Mg", "Mg", "Mg", "Mg", "Mg", "Mg", "Mg", "Mg"], "positions_angstrom": [[-2.971, -13.722, 5.5], [-4.456, -11.149, 5.5], [-5.942, -8.576, 5.5], [-1.485, -11.149, 5.5], [-2.971, -8.576, 5.5], [-4.456, -6.004, 5.5], [0.0, -8.576, 5.5], [-1.485, -6.004, 5.5], [-2.971, -3.431, 5.5], [1.486, -6.004, 5.5], [0.0, -3.431, 5.5], [1.486, -11.149, 5.5], [-4.456, -16.295, 5.5], [-1.485, -14.58, 7.725], [-2.971, -12.007, 7.725], [-4.456, -9.434, 7.725], [0.0, -12.007, 7.725], [-1.485, -9.434, 7.725], [-2.971, -6.861, 7.725], [1.486, -9.434, 7.725], [0.0, -6.861, 7.725], [-1.485, -4.288, 7.725], [-4.456, -14.58, 7.725], [-5.942, -12.007, 7.725], [0.0, -1.715, 7.725], [-5.942, -6.861, 7.725], [-2.971, -15.438, 8.906], [-4.456, -12.865, 8.906], [-5.942, -10.292, 8.906], [-1.485, -12.865, 8.906], [-2.971, -10.292, 8.906], [-4.456, -7.719, 8.906], [0.0, -10.292, 8.906], [-1.485, -7.719, 8.906], [-2.971, -5.146, 8.906], [1.486, -7.719, 8.906], [0.0, -5.146, 8.906], [-1.485, -2.573, 8.906], [0.0, -0.0, 8.906], [-2.971, -13.722, 10.068], [-4.456, -11.149, 10.068], [-5.942, -8.576, 10.068], [-1.485, -11.149, 10.068], [-2.971, -8.576, 10.068], [-4.456, -6.003, 10.068], [0.0, -8.576, 10.068], [-1.485, -6.003, 10.068], [-2.971, -3.43, 10.068], [1.486, -6.003, 10.068], [0.0, -3.43, 10.068], [1.486, -11.149, 10.068], [-4.456, -16.295, 10.068], [-1.48, -14.578, 12.296], [-2.965, -12.003, 12.297], [-4.459, -9.43, 12.296], [0.002, -12.005, 12.3], [-1.485, -9.434, 12.3], [-2.972, -6.864, 12.296], [1.485, -9.431, 12.3], [0.001, -6.865, 12.297], [-1.485, -4.292, 12.296], [-4.452, -14.577, 12.296], [-5.94, -12.006, 12.295], [-0.004, -1.712, 12.297], [-5.944, -6.856, 12.296], [-2.954, -13.718, 14.539], [-4.454, -11.148, 14.538], [-5.955, -8.572, 14.538], [-1.477, -11.155, 14.542], [-2.98, -8.59, 14.54], [-4.456, -6.008, 14.538], [-0.003, -8.584, 14.542], [-1.484, -6.024, 14.538], [-2.955, -3.44, 14.54], [1.491, -6.008, 14.537], [-0.002, -3.437, 14.537], [1.486, -11.146, 14.542], [-4.458, -16.283, 14.54], [-2.958, -15.413, 15.703], [-4.447, -12.849, 15.68], [-5.959, -10.296, 15.679], [-1.464, -12.865, 15.708], [-2.988, -10.298, 15.704], [-4.487, -7.726, 15.701], [0.002, -10.294, 15.718], [-1.49, -7.739, 15.709], [-2.952, -5.174, 15.7], [1.494, -7.701, 15.704], [0.012, -5.162, 15.68], [-1.471, -2.591, 15.701], [2.958, -10.281, 15.706], [-1.425, -14.58, 16.819], [-2.946, -12.0, 16.85], [-4.516, -9.44, 16.847], [0.04, -12.017, 16.853], [-1.508, -9.465, 16.854], [-2.998, -6.923, 16.823], [1.47, -9.4, 16.854], [-0.002, -6.884, 16.85], [-1.455, -4.346, 16.846], [-4.428, -14.526, 16.845], [-5.94, -12.008, 16.848], [-0.02, -1.709, 16.85], [-5.983, -6.818, 16.82], [-3.252, -9.361, 19.394], [-4.272, -12.433, 19.389], [-2.208, -14.587, 19.462], [-7.136, -13.193, 19.386], [-4.981, -15.608, 19.4], [-2.506, -17.738, 19.46], [-7.832, -16.218, 19.355], [-5.631, -18.51, 19.361], [-6.342, -10.318, 19.389], [-8.732, -19.25, 19.357], [-6.532, -21.276, 19.4], [-10.031, -13.878, 19.452], [-5.146, -9.003, 22.064], [-5.916, -11.98, 22.052], [-3.722, -14.132, 22.067], [-8.875, -12.804, 22.066], [-6.668, -14.975, 22.029], [-4.415, -17.142, 22.035], [-9.62, -15.822, 22.031], [-7.398, -17.985, 21.984], [-5.158, -20.124, 22.034], [-2.946, -11.136, 22.029], [-8.16, -20.987, 22.034], [-1.456, -16.266, 22.064], [-3.438, -9.407, 24.684], [-4.181, -12.409, 24.684], [-1.953, -14.553, 24.684], [-7.152, -13.266, 24.684], [-4.924, -15.411, 24.684], [-2.695, -17.555, 24.684], [-7.894, -16.268, 24.684], [-5.666, -18.412, 24.684], [-6.409, -10.265, 24.684], [-8.637, -19.27, 24.684], [-6.409, -21.414, 24.684], [-10.123, -14.124, 24.684], [-5.171, -8.978, 27.247], [-5.914, -11.98, 27.247], [-3.686, -14.124, 27.247], [-8.885, -12.838, 27.247], [-6.656, -14.982, 27.247], [-4.428, -17.126, 27.247], [-9.627, -15.839, 27.247], [-7.399, -17.984, 27.247], [-5.171, -20.128, 27.247], [-2.943, -11.122, 27.247], [-8.142, -20.985, 27.247], [-1.457, -16.268, 27.247]]}, "structure_relaxed_by_DFT": {"cell_angstrom": [[-7.427, -7.719, 0.0], [2.971, -10.292, 0.0], [0.0, 0.0, 32.747]], "elements": ["Al", "Al", "Al", "Al", "Al", "Al", "Al", "Al", "Al", "Al", "Al", "Al", "Al", "Ti", "Ti", "Ti", "Ti", "Ti", "Ti", "Ti", "Ti", "Ti", "Ti", "Ti", "Ti", "Ti", "N", "N", "N", "N", "N", "N", "N", "N", "N", "N", "N", "N", "N", "Ti", "Ti", "Ti", "Ti", "Ti", "Ti", "Ti", "Ti", "Ti", "Ti", "Ti", "Ti", "Ti", "Al", "Al", "Al", "Al", "Al", "Al", "Al", "Al", "Al", "Al", "Al", "Al", "Al", "Ti", "Ti", "Ti", "Ti", "Ti", "Ti", "Ti", "Ti", "Ti", "Ti", "Ti", "Ti", "Ti", "N", "N", "N", "N", "N", "N", "N", "N", "N", "N", "N", "N", "N", "Ti", "Ti", "Ti", "Ti", "Ti", "Ti", "Ti", "Ti", "Ti", "Ti", "Ti", "Ti", "Ti", "Mg", "Mg", "Mg", "Mg", "Mg", "Mg", "Mg", "Mg", "Mg", "Mg", "Mg", "Mg", "Mg", "Mg", "Mg", "Mg", "Mg", "Mg", "Mg", "Mg", "Mg", "Mg", "Mg", "Mg", "Mg", "Mg", "Mg", "Mg", "Mg", "Mg", "Mg", "Mg", "Mg", "Mg", "Mg", "Mg", "Mg", "Mg", "Mg", "Mg", "Mg", "Mg", "Mg", "Mg", "Mg", "Mg", "Mg", "Mg"], "positions_angstrom": [[-2.971, -13.722, 5.5], [-4.456, -11.149, 5.5], [-5.942, -8.576, 5.5], [-1.485, -11.149, 5.5], [-2.971, -8.576, 5.5], [-4.456, -6.004, 5.5], [0.0, -8.576, 5.5], [-1.485, -6.004, 5.5], [-2.971, -3.431, 5.5], [1.486, -6.004, 5.5], [0.0, -3.431, 5.5], [1.486, -11.149, 5.5], [-4.456, -16.295, 5.5], [-1.485, -14.58, 7.725], [-2.971, -12.007, 7.725], [-4.456, -9.434, 7.725], [0.0, -12.007, 7.725], [-1.485, -9.434, 7.725], [-2.971, -6.861, 7.725], [1.486, -9.434, 7.725], [0.0, -6.861, 7.725], [-1.485, -4.288, 7.725], [-4.456, -14.58, 7.725], [-5.942, -12.007, 7.725], [0.0, -1.715, 7.725], [-5.942, -6.861, 7.725], [-2.971, -15.438, 8.906], [-4.456, -12.865, 8.906], [-5.942, -10.292, 8.906], [-1.485, -12.865, 8.906], [-2.971, -10.292, 8.906], [-4.456, -7.719, 8.906], [0.0, -10.292, 8.906], [-1.485, -7.719, 8.906], [-2.971, -5.146, 8.906], [1.486, -7.719, 8.906], [0.0, -5.146, 8.906], [-1.485, -2.573, 8.906], [0.0, -0.0, 8.906], [-2.971, -13.722, 10.068], [-4.456, -11.149, 10.068], [-5.942, -8.576, 10.068], [-1.485, -11.149, 10.068], [-2.971, -8.576, 10.068], [-4.456, -6.003, 10.068], [0.0, -8.576, 10.068], [-1.485, -6.003, 10.068], [-2.971, -3.43, 10.068], [1.486, -6.003, 10.068], [0.0, -3.43, 10.068], [1.486, -11.149, 10.068], [-4.456, -16.295, 10.068], [-1.482, -14.577, 12.296], [-2.969, -12.0, 12.298], [-4.461, -9.432, 12.297], [0.001, -12.006, 12.302], [-1.484, -9.433, 12.303], [-2.969, -6.864, 12.296], [1.486, -9.433, 12.302], [0.006, -6.863, 12.298], [-1.482, -4.293, 12.297], [-4.452, -14.574, 12.297], [-5.94, -12.006, 12.296], [-0.004, -1.717, 12.298], [-5.945, -6.859, 12.296], [-2.958, -13.709, 14.535], [-4.456, -11.143, 14.54], [-5.956, -8.571, 14.535], [-1.479, -11.148, 14.547], [-2.979, -8.584, 14.539], [-4.455, -6.003, 14.528], [-0.001, -8.576, 14.547], [-1.48, -6.017, 14.536], [-2.956, -3.433, 14.537], [1.492, -6.0, 14.54], [0.0, -3.433, 14.539], [1.486, -11.143, 14.546], [-4.459, -16.279, 14.538], [-2.957, -15.408, 15.705], [-4.445, -12.842, 15.7], [-5.96, -10.292, 15.7], [-1.463, -12.859, 15.72], [-2.988, -10.289, 15.72], [-4.488, -7.721, 15.704], [0.002, -10.29, 15.729], [-1.489, -7.735, 15.721], [-2.951, -5.171, 15.703], [1.497, -7.698, 15.719], [0.015, -5.159, 15.7], [-1.474, -2.59, 15.716], [2.957, -10.277, 15.718], [-1.424, -14.577, 16.824], [-2.944, -11.99, 16.863], [-4.513, -9.429, 16.856], [0.037, -12.009, 16.868], [-1.501, -9.459, 16.87], [-2.997, -6.916, 16.829], [1.473, -9.398, 16.868], [0.004, -6.881, 16.864], [-1.458, -4.342, 16.854], [-4.421, -14.525, 16.854], [-5.938, -12.003, 16.857], [-0.023, -1.705, 16.861], [-5.979, -6.812, 16.826], [-3.263, -9.35, 19.422], [-4.281, -12.458, 19.41], [-2.184, -14.567, 19.502], [-7.149, -13.172, 19.408], [-4.966, -15.605, 19.428], [-2.537, -17.729, 19.498], [-7.812, -16.223, 19.393], [-5.653, -18.519, 19.396], [-6.32, -10.314, 19.407], [-8.736, -19.222, 19.395], [-6.536, -21.283, 19.426], [-10.023, -13.902, 19.49], [-5.127, -9.016, 22.056], [-5.916, -11.981, 22.048], [-3.742, -14.143, 22.058], [-8.872, -12.782, 22.056], [-6.673, -14.97, 22.024], [-4.416, -17.158, 22.032], [-9.607, -15.816, 22.028], [-7.398, -17.984, 22.004], [-5.149, -20.122, 22.026], [-2.949, -11.143, 22.024], [-8.17, -20.976, 22.032], [-1.454, -16.265, 22.049], [-3.438, -9.408, 24.652], [-4.181, -12.41, 24.652], [-1.952, -14.554, 24.652], [-7.152, -13.267, 24.652], [-4.923, -15.411, 24.652], [-2.695, -17.555, 24.652], [-7.894, -16.269, 24.652], [-5.666, -18.413, 24.652], [-6.409, -10.265, 24.652], [-8.637, -19.27, 24.652], [-6.409, -21.415, 24.652], [-10.122, -14.125, 24.652], [-5.171, -8.979, 27.214], [-5.914, -11.981, 27.214], [-3.686, -14.125, 27.214], [-8.885, -12.838, 27.214], [-6.656, -14.982, 27.214], [-4.428, -17.126, 27.214], [-9.627, -15.84, 27.214], [-7.399, -17.984, 27.214], [-5.171, -20.128, 27.214], [-2.943, -11.123, 27.214], [-8.142, -20.986, 27.214], [-1.457, -16.269, 27.214]]}, "work_of_adhesion_is_capped": "The calculated work to part is larger than the metal's own work of cohesion, so the work of adhesion is the latter. The work to part is the interface's, and a margin of under about 0.1 J/m² doesn't settle which would break first.", "notes_on_the_results": {"known_limit": "The work to part is the strained film's, while the metal's surface energy is the unstrained one. The contact angle, the cap on the work of adhesion and any interface energy therefore mix the two, and may be biased where the strain changes the film's area by over 5%, as it does in this cell. The size of that bias wasn't calculated. "}, "run_times": ["search of a film's placings with PET-MAD (152 atoms): 60 s on 16 vCPUs (AMD EPYC).", "r²SCAN+rVV10 relaxation of a slab, 5 runs (48 to 152 atoms): 29 to 285 s each on 16 vCPUs (AMD EPYC, Intel Xeon)."]}